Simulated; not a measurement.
{"formula": "CaMg(CO3)2", "space_group": "R-3", "property": "relaxed structure and ground state", "method": {"name": "r²SCAN+D3", "program": "dft", "in_general": "The crystal is relaxed with density functional theory in a plane-wave PAW code, using r²SCAN+D3, with spin. That is r²SCAN, a meta-GGA functional, with the D3(BJ) correction for dispersion forces. DFT starts from a learned potential's guess (PET-MAD or PET-OMat) where that lies near the starting structure, and from the starting structure too where the guess goes far. A few collinear magnetic orders are tried wherever a moment survives, and the relaxation keeps the starting symmetry unless such an order lowers it. All this is at 0 K, for perfectly ordered crystals, without zero-point energy, spin–orbit coupling or a Hubbard U. D3 adds an attraction between pairs of atoms, whose strength goes by their elements and their numbers of neighbours. It is used with Becke–Johnson damping and without its three-body term. D4 has one, but its pair terms differ too, since they depend on charges and have other fitted numbers. In the binding between layers, chains or molecules, that difference outweighed the triples in about half of 38 crystals that we compared. For some elements the pairs' strength can change abruptly with the number of neighbours, which put steps of up to 75 meV per atom in the energies of their measured crystals as we scaled the cells. Such steps turned up with Cr, Mn, Fe, Co, Ni, Ge, Mo, Tc, Ru, Pd, In, Sn, W, Re, Tl and Pb, though seldom with some of them."}, "structure": {"cell": {"a": 4.799, "c": 15.837}, "sites": [["Ca", "3a", 0, 0, 0], ["Mg", "3b", 0, 0, 0.5], ["C", "6c", 0, 0, 0.2427], ["O", "18f", 0.0344, 0.2831, 0.2438]], "relaxed_in": "r²SCAN+D3", "starting_structure": "a measured one from the Crystallography Open Database", "before_relaxation": {"space_group": "R-3", "cell": {"a": 4.807, "c": 16.002}, "sites": [["Ca", "3a", 0, 0, 0], ["Mg", "3b", 0, 0, 0.5], ["C", "6c", 0, 0, 0.2429], ["O", "18f", 0.0354, 0.2834, 0.2439]]}}, "values": {"volume_Å3_per_atom": 10.53, "density_g_per_cm3": 2.91, "formation_energy_eV_per_atom": -2.357, "band_gap_eV": 5.89, "least_direct_gap_eV": 6.26, "magnetic_order": "none"}, "measured": ["Measured at 297 K: a = 4.807 Å and c = 16.002 Å (Reeder and Markgraf, American Mineralogist 71, 795, 1986; COD 9001004). The relaxed volume is 1.4% smaller. In the measured cell, the relaxed fractional coordinates put every atom within 0.01 Å of its measured place."], "notes_on_the_results": {"notes": ["Relaxed CaMg(CO₃)₂: space group R-3, 10 atoms in the primitive cell, 10.53 Å³ per atom, 2.91 g/cm³", "Neighbours: Ca has 6 O at 2.37 Å [CaO₆ octahedron]. Mg has 6 O at 2.07 Å [MgO₆ octahedron]. C has 3 O at 1.28 Å. O has 1 C at 1.28 Å, 1 Mg at 2.07 Å and 1 Ca at 2.37 Å. The shortest Ca–Mg distance is 3.83 Å.", "Formation energy: −2.357 eV per atom, from fcc Ca (space group Fm-3m), hcp Mg (space group P6_3/mmc), graphite (space group P6_3/mmc) and O₂ molecules.", "Magnetism: no moments survive from a start with parallel spins.", "Band gap (r²SCAN+D3): 5.89 eV, indirect, from a point near k = (0.47, 0.09, 0.11) to a point near k = (0, 0, 1.18). The least direct gap is 6.26 eV, at the zone-boundary point k = (0, 0.5, 1). Here k is in the reciprocal axes of the conventional cell."]}, "run_times": {"this_calculation": ["r²SCAN+D3 single point, 2 runs (10 atoms): 16 s (98 k-points, spin-polarised) and 24 s (432 k-points) on 4 vCPUs (Intel Xeon).", "r²SCAN+D3 relaxation (10 atoms, 98 k-points, 6 steps): 33 s on 4 vCPUs (Intel Xeon).", "r²SCAN+D3 single point with band energies, 3 runs (10 atoms, 98 k-points): from 4 s (bands at 26 k-points) to 18 s (bands at 140 k-points) on 4 vCPUs (Intel Xeon), summing to 33 s.", "s-dftd3, D3 dispersion energies at several volumes (10 atoms): 2 s on 4 vCPUs (AMD EPYC).", "Together these used 7.2 vCPU-minutes."]}}